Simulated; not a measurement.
{"formula": "Cu3AsS4", "space_group": "Pmn2_1", "property": "infrared spectrum", "method": {"name": "r²SCAN, from the harmonic vibrations at Γ and the Born charges", "program": "dft", "known_error": "In our tests of r²SCAN on 200 measured infrared and Raman lines of 41 crystals, half of the frequencies were within 1.6% and nine in ten within 7%, soft ones worst, but no intensity was compared with a measurement."}, "notes": ["By symmetry, the optical modes are 10A2, seen in Raman spectra alone; and 13A1 + 9B1 + 13B2, seen in both Raman and infrared spectra.", "Only a few kinds of bond are examined in naming a mode's motion, so it may also stretch others.", "The lines are at their harmonic, transverse frequencies. Stability away from Γ wasn't calculated. Intensities are areas, averaged over directions and for a mole of the formula as it's written. A relative one has the largest as 100, and is null where symmetry forbids the line. Brackets give the direction of the field that is absorbed. Only the main shares of the kinetic energy are given.", "The remaining notes are on the crystal's structure and ground state.", "r²SCAN puts Cu's and Ag's filled d levels too high, so such a compound's gap is typically 0.6 to 1.1 eV too narrow, and can close."], "caution": "Some of these results are doubtful; see the notes after them.", "values": {"infrared_active_lines": 35, "strongest_line_cm-1": null}, "structure": {"cell": {"a": 7.373, "b": 6.407, "c": 6.127}, "sites": [["Cu", "2a", 0, 0.1595, 0], ["Cu", "4b", 0.2494, 0.3285, 0.5047], ["As", "2a", 0, 0.83, 0.498], ["S", "2a", 0, 0.1575, 0.3719], ["S", "2a", 0, 0.8268, 0.8646], ["S", "4b", 0.2489, 0.6626, 0.3747]], "relaxed_in": "r²SCAN", "starting_structure": "a measured one from the Crystallography Open Database"}, "ground_state": {"method": "r²SCAN", "program": "dft", "energy_above_hull_meV_per_atom": 24, "magnetic_order": "none"}, "notes_on_the_results": {"notes": ["In r²SCAN the least direct gap is only 0.16 eV, under our limit of 0.3 eV, below which the response to a field may not be converged. So the spectrum's numbers are only as calculated, and none but the number of lines counts as a value.", "The second strongest line, at 348 cm⁻¹, is 86% as strong as the strongest, so a small error could make them change places.", "The Born charges, as means over directions and each element's atoms, are 0.64 for Cu, 2.50 for As and −1.11 for S. A line's dipole needn't follow from the mean Born charges, since their principal values run from −2.22 to −0.36 for S.", "The highest longitudinal wave lies at 354 cm⁻¹."]}, "run_times": {"this_property": ["r²SCAN DFPT Γ-point phonons, permittivity and Born charges with their ground state (16 atoms, 150 k-points, 1,694-point k-mesh for the density and further k-points of its own for the field's response): 20 s on one H100 GPU."]}}